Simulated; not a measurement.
{"formula": "C13H13N5O", "space_group": "P-1", "property": "refractive index and optical absorption", "method": {"name": "r²SCAN+rVV10 by independent particles, moved to HSE06's gap, without excitons, local fields, phonons or spin–orbit coupling", "program": "dft", "known_error": "In our tests on three crystals of molecules or rare-gas atoms the refractive index was 6 to 9% too high, partly because their relaxed cells are denser than the measured ones."}, "notes": ["Local fields, which are strong in a molecule or a molecular ion, would lower the index most along its bonds, and can halve the birefringence, though they hardly changed a carbonate's.", "The onsets rest on HSE06's gap, which is too narrow in such crystals, and leave out excitons, which lower a real edge and so take back much of that error, or reverse it. In our two tests, that gap lay 0.3 and 0.4 eV above the measured edge of absorption.", "Coordinates of k are in the reciprocal axes of the conventional cell.", "The remaining notes are on the crystal's structure and ground state.", "In a crystal of molecules, the gap in r²SCAN+rVV10 was typically 35 to 45% narrower than by G₀W₀ in our tests."], "values": {"refractive_index_at_long_wavelengths": 1.83, "electronic_permittivity": 3.34, "refractive_index_at_589_nm": 1.88, "refractive_index_at_589_nm_by_polarisation": {"at 50° from c": 1.71, "at 40° from a": 1.91, "at 42° from c": 2.01}, "birefringence_at_long_wavelengths": 0.268, "birefringence_at_589_nm": 0.297, "abbe_number": 21, "onset_of_direct_absorption_at_1_per_μm_eV": 4.3, "onset_above_band_gap_eV": 0.05, "onset_of_direct_absorption_at_10_per_μm_eV": 4.32, "direct_absorption_at_589_nm_per_μm": 0, "efficiency_of_an_ideal_solar_cell_0.5_μm_thick_by_direct_absorption_percent": 0.0}, "structure": {"cell": {"a": 7.228, "b": 7.939, "c": 9.927, "alpha": 78.41, "beta": 85.08, "gamma": 82.68}, "sites": [["C", "2i", 0.0196, 0.2226, 0.3635], ["C", "2i", 0.1053, 0.0114, 0.6848], ["C", "2i", 0.1437, 0.7488, 0.5514], ["C", "2i", 0.1752, 0.7933, 0.0541], ["C", "2i", 0.224, 0.5315, 0.9006], ["C", "2i", 0.2513, 0.4972, 0.0413], ["C", "2i", 0.2585, 0.3982, 0.8266], ["C", "2i", 0.2788, 0.861, 0.5449], ["C", "2i", 0.3071, 0.3279, 0.1095], ["C", "2i", 0.3288, 0.2885, 0.2624], ["C", "2i", 0.3232, 0.2318, 0.8914], ["C", "2i", 0.3445, 0.1983, 0.0326], ["C", "2i", 0.3602, 0.6785, 0.4071], ["H", "2i", 0.0368, 0.8074, 0.0136], ["H", "2i", 0.0839, 0.1204, 0.7372], ["H", "2i", 0.1427, 0.4289, 0.3917], ["H", "2i", 0.1738, 0.8717, 0.1325], ["H", "2i", 0.1744, 0.6607, 0.8492], ["H", "2i", 0.2328, 0.426, 0.7177], ["H", "2i", 0.278, 0.8344, 0.9703], ["H", "2i", 0.3533, 0.1281, 0.8337], ["H", "2i", 0.383, 0.1524, 0.2923], ["H", "2i", 0.3883, 0.068, 0.0859], ["H", "2i", 0.4304, 0.3659, 0.2881], ["H", "2i", 0.4415, 0.6199, 0.3289], ["H", "2i", 0.4606, 0.1286, 0.5769], ["O", "2i", 0.227, 0.6193, 0.1206], ["N", "2i", 0.0348, 0.0859, 0.2993], ["N", "2i", 0.1576, 0.3232, 0.3457], ["N", "2i", 0.1973, 0.6345, 0.4637], ["N", "2i", 0.2683, 0.9935, 0.6118], ["N", "2i", 0.4176, 0.8126, 0.4533]], "relaxed_in": "r²SCAN+rVV10", "starting_structure": "a measured one from the Crystallography Open Database"}, "ground_state": {"method": "r²SCAN+rVV10", "program": "dft", "energy_above_hull_meV_per_atom": 190, "magnetic_order": "none"}, "notes_on_the_results": {"notes": ["Every transition is moved up by 0.79 eV, which makes the least direct gap 4.30 eV, as in HSE06. The band gap in HSE06 is 4.25 eV, and without phonons nothing is absorbed between the two.", "The transition across r²SCAN+rVV10's least direct gap, at a point near k = (0.45, 0.42, −0.21), is allowed: its Kane energy 2|p|²/m is 1.12 eV, as a mean over polarisations.", "Some polarisation reaches 1 per μm at 4.30 eV, and at 4.54 eV all of them do, a spread of 0.23 eV. The first polarisation lies at 32° from a and the last at 31° from c, 89° apart.", "Up to 11 eV, the mean ε₂, smoothed by 0.1 eV, has 5 peaks, of which the lowest in energy and the most prominent are 3.3 at 4.9 eV, 3.6 at 5.7 eV, 4.0 at 6.1 eV and 2.3 at 6.9 eV."]}, "run_times": {"this_property": ["HSE06 single point with band energies (64 atoms, 12 k-points, bands at 7 k-points): 59 s on 16 vCPUs (Intel Xeon).", "r²SCAN+rVV10 single point with independent-particle optics (64 atoms, 32 k-points, 239 bands, k·p interpolation between the k-points): 66 s on 16 vCPUs (Intel Xeon).", "r²SCAN+rVV10 single point with independent-particle optics (64 atoms, 32 k-points, 1 k-point for the optics, 93 empty bands): 42 s on 16 vCPUs (Intel Xeon).", "Together these used 45 vCPU-minutes."]}}